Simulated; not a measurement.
{"series": "A free film of a compound in the phase polar orthorhombic (Pca2₁) with (110) faces, 8 layers of cations thick, at +1.5% biaxial strain, bare", "what_changes": "the compound", "about": "These values are gathered from the members' own records, and the series may have further members that aren't given here. A pair of members is compared in the methods that have both. The methods disagree on it if two put it in opposite orders, each by more than any stated margin, and it's otherwise too close to tell if one is within that margin. Signs are counted likewise. A percentage is null where the mean size is within the margin. Agreement between methods doesn't show that they're right.", "quantities": [{"quantity": "the mean surface energy of its two faces, in J/m²", "methods_and_checks": ["Single points, in VASP unless another code is named, on r²SCAN+rVV10 structures that the learned potential PET-MAD searched, at 0 K with static nuclei. One-shot HSE06 is HSE06's energy and levels on r²SCAN+rVV10's orbitals, without self-consistency. r²SCAN+rVV10's bare surface energies, as means over Wulff shapes, against 17 measured on oxides, nearly all by calorimetry on powders: 28% off on average (our mark is 25%), and 7 are too large in size; the changes between them are 79% off (mark 50%), and 37 of 49 go the right way. This missed our marks. The measurements disagree too: monoclinic ZrO2 has 3.45 J/m² by its heat of solution (Radha et al., 2009), and 1.93 by that of adsorbing water (Drazin and Castro, 2015). r²SCAN+rVV10's shifts of the outer atoms, against 18 from diffraction on TiO2, Al2O3, MgO and ZnO: 64% off on average (our mark is 40%), and 12 are too large in size; 16 of 18 have the right sign. This missed our marks. A search with twice the effort, from another seed, found a lower form, by over 0.02 J/m², in 0 of 40 bare films that keep their phase. The largest gain was 0.00 J/m², or 0% of their mean surface energy. The records give the forms so found, but a film with no such start may have missed as much."], "members": [{"member": "HfO2", "r²SCAN+rVV10": 1.984, "r²SCAN": 1.74, "PBEsol": 1.606, "LDA": 1.794, "one-shot HSE06": 1.594, "HSE06": 1.587}, {"member": "ZrO2", "r²SCAN+rVV10": 1.806, "r²SCAN": 1.583, "PBEsol": 1.458, "LDA": 1.646, "one-shot HSE06": 1.463, "HSE06": 1.461}, {"member": "Hf0.5Zr0.5O2", "r²SCAN+rVV10": 1.878, "r²SCAN": 1.645, "PBEsol": 1.519, "LDA": 1.707, "one-shot HSE06": 1.519, "HSE06": 1.516}], "agreement": {"margin": 0.02, "all methods": {"on_each_member's_sign": {"agree": 3, "disagree": 0}, "on_each_pair's_order": {"agree": 3, "disagree": 0}}, "r²SCAN against r²SCAN+rVV10": {"on_each_member's_sign": {"agree": 3, "disagree": 0}, "on_each_pair's_order": {"agree": 3, "disagree": 0}, "mean_difference": -0.233, "mean_absolute_difference_as_percent_of_the_mean_size": 12.4, "mean_absolute_difference_in_changes_between_members_as_percent_of_their_mean_size": 11.8}, "PBEsol against r²SCAN+rVV10": {"on_each_member's_sign": {"agree": 3, "disagree": 0}, "on_each_pair's_order": {"agree": 3, "disagree": 0}, "mean_difference": -0.362, "mean_absolute_difference_as_percent_of_the_mean_size": 19.1, "mean_absolute_difference_in_changes_between_members_as_percent_of_their_mean_size": 16.9}, "LDA against r²SCAN+rVV10": {"on_each_member's_sign": {"agree": 3, "disagree": 0}, "on_each_pair's_order": {"agree": 3, "disagree": 0}, "mean_difference": -0.174, "mean_absolute_difference_as_percent_of_the_mean_size": 9.2, "mean_absolute_difference_in_changes_between_members_as_percent_of_their_mean_size": 16.9}, "one-shot HSE06 against r²SCAN+rVV10": {"on_each_member's_sign": {"agree": 3, "disagree": 0}, "on_each_pair's_order": {"agree": 3, "disagree": 0}, "mean_difference": -0.364, "mean_absolute_difference_as_percent_of_the_mean_size": 19.3, "mean_absolute_difference_in_changes_between_members_as_percent_of_their_mean_size": 26.4}, "HSE06 against r²SCAN+rVV10": {"on_each_member's_sign": {"agree": 3, "disagree": 0}, "on_each_pair's_order": {"agree": 3, "disagree": 0}, "mean_difference": -0.368, "mean_absolute_difference_as_percent_of_the_mean_size": 19.5, "mean_absolute_difference_in_changes_between_members_as_percent_of_their_mean_size": 29.2}}}, {"quantity": "the film's energy over the compound's usual crystal, in meV per cation", "methods_and_checks": ["Single points, in VASP unless another code is named, on r²SCAN+rVV10 structures that the learned potential PET-MAD searched, at 0 K with static nuclei. One-shot HSE06 is HSE06's energy and levels on r²SCAN+rVV10's orbitals, without self-consistency. r²SCAN+rVV10's bare surface energies, as means over Wulff shapes, against 17 measured on oxides, nearly all by calorimetry on powders: 28% off on average (our mark is 25%), and 7 are too large in size; the changes between them are 79% off (mark 50%), and 37 of 49 go the right way. This missed our marks. The measurements disagree too: monoclinic ZrO2 has 3.45 J/m² by its heat of solution (Radha et al., 2009), and 1.93 by that of adsorbing water (Drazin and Castro, 2015). r²SCAN+rVV10's shifts of the outer atoms, against 18 from diffraction on TiO2, Al2O3, MgO and ZnO: 64% off on average (our mark is 40%), and 12 are too large in size; 16 of 18 have the right sign. This missed our marks. A search with twice the effort, from another seed, found a lower form, by over 0.02 J/m², in 0 of 40 bare films that keep their phase. The largest gain was 0.00 J/m², or 0% of their mean surface energy. The records give the forms so found, but a film with no such start may have missed as much."], "members": [{"member": "HfO2", "r²SCAN+rVV10": 647.8, "r²SCAN": 585.8, "PBEsol": 550.4, "LDA": 616.0, "one-shot HSE06": 556.5, "HSE06": 555.1}, {"member": "ZrO2", "r²SCAN+rVV10": 593.2, "r²SCAN": 535.2, "PBEsol": 512.4, "LDA": 575.7, "one-shot HSE06": 520.4, "HSE06": 520.0}, {"member": "Hf0.5Zr0.5O2", "r²SCAN+rVV10": 615.3, "r²SCAN": 555.4, "PBEsol": 527.6, "LDA": 592.2, "one-shot HSE06": 535.8, "HSE06": 535.3}], "agreement": {"margin": 3.0, "all methods": {"on_each_member's_sign": {"agree": 3, "disagree": 0}, "on_each_pair's_order": {"agree": 3, "disagree": 0}}, "r²SCAN against r²SCAN+rVV10": {"on_each_member's_sign": {"agree": 3, "disagree": 0}, "on_each_pair's_order": {"agree": 3, "disagree": 0}, "mean_difference": -60.0, "mean_absolute_difference_as_percent_of_the_mean_size": 9.7, "mean_absolute_difference_in_changes_between_members_as_percent_of_their_mean_size": 7.3}, "PBEsol against r²SCAN+rVV10": {"on_each_member's_sign": {"agree": 3, "disagree": 0}, "on_each_pair's_order": {"agree": 3, "disagree": 0}, "mean_difference": -88.6, "mean_absolute_difference_as_percent_of_the_mean_size": 14.3, "mean_absolute_difference_in_changes_between_members_as_percent_of_their_mean_size": 30.4}, "LDA against r²SCAN+rVV10": {"on_each_member's_sign": {"agree": 3, "disagree": 0}, "on_each_pair's_order": {"agree": 3, "disagree": 0}, "mean_difference": -24.1, "mean_absolute_difference_as_percent_of_the_mean_size": 3.9, "mean_absolute_difference_in_changes_between_members_as_percent_of_their_mean_size": 26.2}, "one-shot HSE06 against r²SCAN+rVV10": {"on_each_member's_sign": {"agree": 3, "disagree": 0}, "on_each_pair's_order": {"agree": 3, "disagree": 0}, "mean_difference": -81.2, "mean_absolute_difference_as_percent_of_the_mean_size": 13.1, "mean_absolute_difference_in_changes_between_members_as_percent_of_their_mean_size": 33.9}, "HSE06 against r²SCAN+rVV10": {"on_each_member's_sign": {"agree": 3, "disagree": 0}, "on_each_pair's_order": {"agree": 3, "disagree": 0}, "mean_difference": -82.0, "mean_absolute_difference_as_percent_of_the_mean_size": 13.2, "mean_absolute_difference_in_changes_between_members_as_percent_of_their_mean_size": 35.7}}}, {"quantity": "the film's gap, in eV", "methods_and_checks": ["Single points, in VASP unless another code is named, on r²SCAN+rVV10 structures that the learned potential PET-MAD searched, at 0 K with static nuclei. One-shot HSE06 is HSE06's energy and levels on r²SCAN+rVV10's orbitals, without self-consistency. The crystals' ionisation energies in HSE06, one-shot or self-consistent, against 9 from photoemission on oxides and GaN: 7% off on average (our mark is 10%), and 3 are too large in size; the changes between them are 71% off (mark 50%), and 24 of 27 go the right way. This missed our marks. A search with twice the effort, from another seed, found a lower form, by over 0.02 J/m², in 0 of 40 bare films that keep their phase. The largest gain was 0.00 J/m², or 0% of their mean surface energy. The records give the forms so found, but a film with no such start may have missed as much. One-shot gaps are wider than self-consistent ones by 10% in TiO2, 32% in CeO2, and within 5% of them in our other compounds that had both."], "members": [{"member": "HfO2", "r²SCAN+rVV10": 4.35, "one-shot HSE06": 5.34, "HSE06": 5.21}, {"member": "ZrO2", "r²SCAN+rVV10": 4.07, "one-shot HSE06": 5.26, "HSE06": 5.15}, {"member": "Hf0.5Zr0.5O2", "r²SCAN+rVV10": 4.11, "one-shot HSE06": 5.3, "HSE06": 5.18}], "agreement": {"margin": 0.05, "all methods": {"on_each_member's_sign": {"agree": 3, "disagree": 0}, "on_each_pair's_order": {"agree": 1, "disagree": 0, "too_close_to_tell": 2}}, "one-shot HSE06 against r²SCAN+rVV10": {"on_each_member's_sign": {"agree": 3, "disagree": 0}, "on_each_pair's_order": {"agree": 1, "disagree": 0, "too_close_to_tell": 2}, "mean_difference": 1.12, "mean_absolute_difference_as_percent_of_the_mean_size": 26.9, "mean_absolute_difference_in_changes_between_members_as_percent_of_their_mean_size": 71.4}, "HSE06 against r²SCAN+rVV10": {"on_each_member's_sign": {"agree": 3, "disagree": 0}, "on_each_pair's_order": {"agree": 1, "disagree": 0, "too_close_to_tell": 2}, "mean_difference": 1.0, "mean_absolute_difference_as_percent_of_the_mean_size": 24.0, "mean_absolute_difference_in_changes_between_members_as_percent_of_their_mean_size": 78.6}}}, {"quantity": "the crystal's ionisation energy through the film's faces, as their mean, in eV", "methods_and_checks": ["Single points, in VASP unless another code is named, on r²SCAN+rVV10 structures that the learned potential PET-MAD searched, at 0 K with static nuclei. One-shot HSE06 is HSE06's energy and levels on r²SCAN+rVV10's orbitals, without self-consistency. The crystals' ionisation energies in HSE06, one-shot or self-consistent, against 9 from photoemission on oxides and GaN: 7% off on average (our mark is 10%), and 3 are too large in size; the changes between them are 71% off (mark 50%), and 24 of 27 go the right way. This missed our marks. A search with twice the effort, from another seed, found a lower form, by over 0.02 J/m², in 0 of 40 bare films that keep their phase. The largest gain was 0.00 J/m², or 0% of their mean surface energy. The records give the forms so found, but a film with no such start may have missed as much. One-shot gaps are wider than self-consistent ones by 10% in TiO2, 32% in CeO2, and within 5% of them in our other compounds that had both."], "members": [{"member": "HfO2", "r²SCAN+rVV10": 6.24, "one-shot HSE06": 6.99, "HSE06": 6.92}, {"member": "ZrO2", "r²SCAN+rVV10": 6.11, "one-shot HSE06": 6.85, "HSE06": 6.77}, {"member": "Hf0.5Zr0.5O2", "r²SCAN+rVV10": 6.16, "one-shot HSE06": 6.91, "HSE06": 6.83}], "agreement": {"margin": 0.05, "all methods": {"on_each_member's_sign": {"agree": 3, "disagree": 0}, "on_each_pair's_order": {"agree": 2, "disagree": 0, "too_close_to_tell": 1}}, "one-shot HSE06 against r²SCAN+rVV10": {"on_each_member's_sign": {"agree": 3, "disagree": 0}, "on_each_pair's_order": {"agree": 2, "disagree": 0, "too_close_to_tell": 1}, "mean_difference": 0.747, "mean_absolute_difference_as_percent_of_the_mean_size": 12.1, "mean_absolute_difference_in_changes_between_members_as_percent_of_their_mean_size": 7.7}, "HSE06 against r²SCAN+rVV10": {"on_each_member's_sign": {"agree": 3, "disagree": 0}, "on_each_pair's_order": {"agree": 2, "disagree": 0, "too_close_to_tell": 1}, "mean_difference": 0.67, "mean_absolute_difference_as_percent_of_the_mean_size": 10.9, "mean_absolute_difference_in_changes_between_members_as_percent_of_their_mean_size": 15.4}}}, {"quantity": "the mean surface stress, in N/m", "methods_and_checks": ["Single points, in VASP unless another code is named, on r²SCAN+rVV10 structures that the learned potential PET-MAD searched, at 0 K with static nuclei. One-shot HSE06 is HSE06's energy and levels on r²SCAN+rVV10's orbitals, without self-consistency. It hasn't been checked against measurements. A search with twice the effort, from another seed, found a lower form, by over 0.02 J/m², in 0 of 40 bare films that keep their phase. The largest gain was 0.00 J/m², or 0% of their mean surface energy. The records give the forms so found, but a film with no such start may have missed as much."], "members": [{"member": "HfO2", "r²SCAN+rVV10": -0.93}, {"member": "ZrO2", "r²SCAN+rVV10": -0.84}, {"member": "Hf0.5Zr0.5O2", "r²SCAN+rVV10": -0.89}]}, {"quantity": "the polar shift in the film's middle, as a percentage of the crystal's", "methods_and_checks": ["Single points, in VASP unless another code is named, on r²SCAN+rVV10 structures that the learned potential PET-MAD searched, at 0 K with static nuclei. One-shot HSE06 is HSE06's energy and levels on r²SCAN+rVV10's orbitals, without self-consistency. It hasn't been checked against measurements. A search with twice the effort, from another seed, found a lower form, by over 0.02 J/m², in 0 of 40 bare films that keep their phase. The largest gain was 0.00 J/m², or 0% of their mean surface energy. The records give the forms so found, but a film with no such start may have missed as much."], "members": [{"member": "HfO2", "r²SCAN+rVV10": 99.0}, {"member": "ZrO2", "r²SCAN+rVV10": 101.0}, {"member": "Hf0.5Zr0.5O2", "r²SCAN+rVV10": 101.0}]}]}